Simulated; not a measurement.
{"step": "AlH(CH3)2* → Al(CH3)2* + H*", "covered_by": "N(CH3)2*, 5 in the cell, or 3.6 a nm²", "face": "Al₃Ti(110)", "about": "Part of a network of reactions for the thermal atomic layer deposition of Al3Ti on itself. The slab was cut from the crystal at rev-vdW-DF2's lattice (a = 3.833, c = 8.610 Å), and is 8.1 Å thick, with its lowest 57% of atoms held and Al outermost. In rev-vdW-DF2 it had the lowest surface energy of 23 endings of 9 low-index faces that aren't polar, each in its smallest cell, at chemical potentials midway between those of the film's equilibria with its two neighbouring solids. In rev-vdW-DF2's tests of this slab with Cl, CO and an adatom, a finer k-mesh than the energies' moved an energy of adsorption by up to 0.03 eV (1.9%), a wider cell (where the site was the same) by 0.007 eV (0.5%), and more held layers by 0.07 eV (4.5%), where the percentages are of those energies' mean size.", "method": "Plane-wave PAW DFT in our DFT code. rev-vdW-DF2 made the structures and vibrations, from starts that learned potentials proposed, and r²SCAN+rVV10, optB88-vdW and RPBE are single points on those structures. optB88-vdW is close kin to rev-vdW-DF2, so their agreement shows little. RPBE has no dispersion, so it binds large fragments too weakly, to the slab and to each other. A star marks what is adsorbed. Energies are electronic, with no zero-point energy unless they say so. PET-MAD ran with D3 dispersion. The slab is Al66Ti18, with its lowest 48 atoms held, in a cell of 1.40 nm² by 25 Å, with a dipole correction. Its k-mesh is 2×2 shifted for structures and 3×3 shifted for energies, which are extrapolated from a Gaussian smearing of 0.2 eV. Each energy had a search for lower electronic states. rev-vdW-DF2's also tested for a magnet, and the other methods have spin only where it found one. In a bond or a structure the slab's atoms are marked (s) and the layer's (l), and z is from the slab's highest atom under the layer alone. Atoms count as bonded within 1.22 times the sum of their covalent radii plus 0.1 Å, and hollows of different stacking aren't told apart. Wavenumbers are with the slab held still, so by the reduced mass the stretch of a bond to one of its atoms is too low, by up to about half where that atom is much the lighter. The layer is held still too, so the stretch of a heavy atom's bond to one of its light atoms can be several times too low. The layer's copies are spectators, and whatever the equation names is added to them. Every structure has that same count, which stay whole on the slab but are arranged anew, and its energy is taken against the layer alone, as its own search arranged it, which needn't be the lowest way. What is added can squeeze the spectators into the rest of a small cell, which can cost more than on a wide face at this coverage. Only a metal atom that is added, bare or in a complex, may bond to spectators, and not if one of its ligands is their like. Any other bond to one counts as another species, and so as another step. Whether such a layer would form, or last at a process's temperature, isn't tested here. Each reactant and product is at its lowest found, in a cell of its own with the whole layer. But AlH(CH3)2* was sought by landing the free molecule, so a lower form may lie behind a barrier. A path may pass through such a form, and the values still count from the given one.", "the_layer_alone_in_rev-vdW-DF2": {"copies_by_their_bonds": {"N to 2 Al": 5}}, "search": "The learned potential PET-MAD began 18 scans and 40 guesses with the bonds half made, tried tops in 64 further arrangements of the spectators, and refined the lowest. DFT tried 4 of its lowest paths, and a lower one may exist. Moves between sites, of the spectators too, are taken to be faster than the step.", "known_errors": ["Against 15 barriers of small molecules on Ru, Rh, Ir and NiAl, derived from measurements (three are those of functionals that match molecular beams, one of them RPBE), the mean absolute error was 0.41 eV (46% of the mean size) in rev-vdW-DF2, 0.50 (55%) in r²SCAN+rVV10, 0.35 (39%) in optB88-vdW and 0.16 (18%) in RPBE. On average rev-vdW-DF2 put the 7 from the gas 0.56 eV (77%) too low, the 5 splittings on the surface 0.29 eV (31%) too low and the 3 recombinations 0.28 eV (22%) too high. In rev-vdW-DF2, 29 differences between them of over 0.2 eV (0.87 on average) were 58% off, and 86% had the right sign. So rev-vdW-DF2 missed our pass mark (0.2 eV and 25%, with differences under 50% off and 85% right in sign). RPBE met it. Trends between faces are barely tested. No measured case had a halogen, a precursor or a large ligand, or was on Mo or a silicide.", "In all 26 whole reactions that were checked against tabulated enthalpies (of metal halides, carbonyls and RuO₄), all four methods put the way from the gaseous precursor to the film too far uphill, by a mean 1.6 to 1.9 eV a molecule (47% to 57% of the mean size). Their spread doesn't show this error, and how it's shared among the steps is unknown.", "That check is of clean faces. Among spectators only two values were checked, water's binding among O on Ru and CO's barrier to burning among O on Rh (with 0.44 of a layer, against the measured 0.5), and the mean absolute error was 0.18 eV (20% of the mean size) in rev-vdW-DF2, 0.33 (37%) in r²SCAN+rVV10, 0.18 (21%) in optB88-vdW and 0.27 (30%) in RPBE. These are too few for a pass.", "A lower arrangement may exist. A fragment that is no step's reactant has seldom had such a start.", "Of 161 random states and tops on covered faces, a search twice as long from another seed found one lower by over 0.1 eV for 29 (18%), by 1.12 eV at most, and only a higher one for 25. It found one for 1 of the 2 that had none.", "In 14 random cases with no spin in the narrower cells, VASP's r²SCAN+rVV10 gave the saddles' heights over their two ends within 0.008 eV of this program's on average (1.0% of their mean size), and 0.04 eV at worst."], "outcome": "On the lowest proposed path DFT couldn't converge this step's saddle, so the barrier is only an estimate, which may be too high or too low. The top is no stationary point: DFT relaxed it with its reacting coordinates held where PET-MAD's path was highest, and with springs on any other bond within the adsorbate that was about to part. ", "top_above_the_reactants_eV": {"clean": {"rev-vdW-DF2": 0.39, "r²SCAN+rVV10": 0.47, "optB88-vdW": 0.39, "RPBE": 0.39}}, "top_above_the_free_molecule_eV": {"clean": {"rev-vdW-DF2": -1.1, "r²SCAN+rVV10": -1.23, "optB88-vdW": -1.05, "RPBE": -0.42}}, "top_above_the_products_eV": {"clean": {"rev-vdW-DF2": 0.38, "r²SCAN+rVV10": 0.41, "optB88-vdW": 0.36, "RPBE": 0.33}}, "reaction_energy_eV": {"covered": {"rev-vdW-DF2": -0.12, "r²SCAN+rVV10": -0.19, "optB88-vdW": -0.04, "RPBE": -0.07, "range": "0.15 eV, 143% of their mean size (0.15 eV without RPBE)", "signs": "agree"}, "clean": {"rev-vdW-DF2": 0.01, "r²SCAN+rVV10": 0.07, "optB88-vdW": 0.02, "RPBE": 0.05}}, "in_rev-vdW-DF2": {"apart": {"AlH(CH3)2*": "Al to 1 Al and 1 Ti; H to 1 Al and 1 Ti; Al to a spectator's N", "Al(CH3)2*": "Al to 3 Al and 1 Ti; C to 1 Al; Al to a spectator's N", "H*": "H to 1 Al and 1 Ti"}, "at_the_top": {"bonds_to_the_slab_Å": {"Al1–Al(s)": [2.98, 3.01], "Al1–Ti(s)": [3.0], "H10–Ti(s)": [1.86], "H10–Al(s)": [1.95, 1.99]}, "own_bonds_Å": {"Al1–C2": 2.01, "Al1–C6": 2.0}, "bader_charge_e": -0.55, "bader_charges_e": {"Al1": 1.93, "C2": -0.68, "C6": -0.68}, "work_function_eV": {"the_layer_alone": 3.06, "with_it": 3.48}, "wavenumbers_cm-1": "100 130 141 174 203 216 226 262 287 427 540 547 580 599 627 658 705 1160 1168 1304 1392 1394 1402 1413 2883 2891 2939 2963 2983 2995", "to_the_nearest_spectators_Å": ["Al1–N(l) 2.03", "H7–H(l) 2.08", "H3–H(l) 2.35"], "structure_Å": "Al1 0.00 0.00 1.68; C2 0.89 -1.46 2.74; H3 0.22 -2.34 2.81; H4 1.88 -1.83 2.41; H5 1.02 -1.11 3.78; C6 -1.72 0.37 2.65; H7 -2.49 -0.34 2.32; H8 -2.14 1.38 2.53; H9 -1.55 0.21 3.73; H10 1.38 -0.49 0.03; Ti(s) 0.12 -0.20 -1.31; Al(s) 1.46 2.08 0.12; Al(s) -1.28 1.95 -0.21; Al(s) 2.85 -0.06 -1.23; Al(s) 1.44 -2.43 -0.17; N(l) 1.15 1.64 2.05; H(l) -4.25 0.69 2.72; H(l) 0.08 -4.38 1.65"}}, "notes": ["AlH(CH3)2* is bound differently on the clean face (Al to 2 Al and 1 Ti; C to 1 Al; H to 1 Al), so the two faces' values are of unlike states.", "The two faces' tops are bound in unlike ways, so their difference includes a change of path."], "doubts": ["The barrier to getting through the layer from the gas has no estimate here, and may be what limits this step.", "Some of these results are doubtful; see the notes after them."], "notes_on_the_results": {"doubts": ["In rev-vdW-DF2 2 of 6 starts of AlH(CH3)2* didn't stay as they were. The lowest of those became AlH(CH3)* + CH3*, 0.19 eV above the given state, which may be short-lived.", "On PET-MAD 6 of 56 starts of AlH(CH3)2* broke up, so it may split where it reaches the slab, as most of those starts put it in a ready hole in the layer. Its state is only the lowest that stayed whole.", "In rev-vdW-DF2 2 of 6 starts of AlH(CH3)2* on the clean face didn't stay as they were. The lowest of those became AlH(CH3)* + CH3*, 0.03 eV below the given state, which may be short-lived.", "In rev-vdW-DF2 1 of 5 starts of Al(CH3)2* didn't stay as they were. The lowest of those became Al(CH3)* + CH3*, 0.15 eV above the given state, which may be short-lived.", "In rev-vdW-DF2 4 of 6 starts of Al(CH3)2* on the clean face didn't stay as they were. The lowest of those became Al(CH3)* + CH3*, 0.07 eV below the given state, which may be short-lived."]}, "run_times": ["a search for a fragment's layers with the learned potential PET-MAD (174 atoms): 5,195 s on 16 vCPUs (AMD EPYC).", "anneals by molecular dynamics, and relaxations with a learned potential, and not DFT (129 atoms): 114 s on one shared H100.", "relaxations with a learned potential, and not DFT (129 atoms): 2 s on one shared H100.", "rev-vdW-DF2 relaxation of a slab in our DFT code, 5 runs (129 atoms): 82 to 131 s each on 16 vCPUs (AMD EPYC).", "rev-vdW-DF2 single point on a slab in our DFT code, with a search for lower electronic states, 3 runs (129 to 139 atoms): 26 to 311 s each on 16 vCPUs (AMD EPYC).", "a search for a fragment's poses with the learned potential PET-MAD (94 atoms): 1,845 s on 16 vCPUs (Intel Xeon).", "a search for a step's saddles with the learned potential PET-MAD, 2 runs (94 to 139 atoms): 968 to 2,469 s each on 16 vCPUs (Intel Xeon).", "a search for a fragment's poses among spectators with the learned potential PET-MAD (139 atoms): 1,681 s on 16 vCPUs (Intel Xeon).", "rev-vdW-DF2 search for a saddle and its ends in our DFT code, with the learned potential PET-MAD choosing the steps (139 atoms): 3,235 s on 16 vCPUs (Intel Xeon).", "r²SCAN+rVV10 single point on a slab in our DFT code, with a search for lower electronic states, 2 runs (129 to 139 atoms): 153 to 182 s each on 16 vCPUs (AMD EPYC).", "optB88-vdW single point on a slab in our DFT code, with a search for lower electronic states, 2 runs (129 to 139 atoms): 64 to 73 s each on 16 vCPUs (AMD EPYC).", "RPBE single point on a slab in our DFT code, with a search for lower electronic states, 2 runs (129 to 139 atoms): 43 to 55 s each on 16 vCPUs (AMD EPYC, Intel Xeon).", "rev-vdW-DF2 force constants of an adsorbate by finite differences in our DFT code, 2 runs (139 atoms): 477 to 593 s each on 16 vCPUs (AMD EPYC, Intel Xeon)."]}